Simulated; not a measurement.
{"property": "adsorption energy", "adsorbate": "N2O", "adsorbate_name": "nitrous oxide", "adsorbate_formula": "N2O", "surface": "bare α-Al₂O₃(0001)", "series": ["Adsorption of oxidants on bare α-Al₂O₃(0001), changing the oxidant", "Adsorption of N2O on bare oxides, changing the oxide", "Adsorption of N2O on α-Al₂O₃(0001), changing how the surface is ended"], "definition": "The energy of the slab with one adsorbate, less those of the relaxed clean slab and the free adsorbate, so that a negative one means binding. It has no zero-point, thermal or spin–orbit term.", "method": "Plane-wave PAW DFT, with a dipole correction and Gaussian smearing of 0.01 eV, extrapolated to none. r²SCAN+rVV10 relaxed the slabs at a cutoff of 570 eV with the Γ point. rev-vdW-DF2, RPBE-D3, HSE06-D3 and ωB97M-V are self-consistent single points on those structures, at 510 eV (570 for ωB97M-V). D3 is the dftd3 library's, with zero damping for RPBE and Becke–Johnson damping for HSE06. The free adsorbate is in a box, at Γ. The DFT code's cutoffs are the middle of a smooth edge, and its single points have its search for lower electronic states. The slab's runs have no spin, and that with the adsorbate was tested for a magnetic state.", "slab": "The slab was cut from the bulk crystal, with 4 Al–O₃–Al layers, of which the lowest is held. Its back is bare and relaxed. Its cell has 56 Al and 84 O, and one adsorbate on one side, which is 0.73 per nm².", "search": "The learned potential PET-MAD with D3 proposed poses from 80 starts and 24 further moves. DFT took a few steps in 10 trials, and went on to relax 4. The search was for the whole molecule, and didn't look for its reactions, whose products may lie much lower. Starts were put in contact, so a barrier may lie between the gas and a structure here.", "known_errors": "Against 25 measured energies of small molecules on bare MgO, TiO₂ and ZnO, r²SCAN+rVV10 passed our check. It missed them by 0.12 eV on average (20% of their mean), always binding too strongly, and changes between like cases by 0.08 eV (23%). The other methods' errors in the energies were 9% in rev-vdW-DF2, 17% in RPBE-D3, 24% in HSE06-D3 and 19% in ωB97M-V. In 76 adsorptions of molecules on silicon and, less often, its oxide and nitride, mostly weak ones, the mean differences from our values corrected to CCSD(T) were 8% (0.05 eV) for r²SCAN+rVV10, 10% for rev-vdW-DF2, 12% for ωB97M-V, 15% for RPBE-D3 and 17% for HSE06-D3. In 70 random cases, two searches that were at least as thorough as this one differed by over 0.05 eV in five (by up to 1.2 eV, or about 50%), and in a sixth only one of them found a minimum with the molecule whole. So a lower structure is missed in a few per cent or more. In 25 cases, 1.3 to 2 times the area moved the energy by 0.02 eV on average (1%), and 0.19 at most. In 27 cases on nine crystalline faces, a slab half as thick again moved it by 0.01 eV on average (1%) and 0.08 at most, but on rutile TiO₂(110) the thickness moved it by up to 0.3 eV (12%).", "adsorption_energy_eV": {"r²SCAN+rVV10": -0.7, "rev-vdW-DF2": -0.58, "RPBE-D3": -0.49, "HSE06-D3": -0.71, "ωB97M-V": -0.78}, "agreement": "The 5 functionals agree on the sign. They span 0.29 eV, or 41% of r²SCAN+rVV10's value.", "log10_of_the_desorption_rate_per_s": {"about": "Only an estimate, which takes the binding energy for the barrier. Its prefactor of 1e16 per second is assumed, and could be off by two or three powers of ten. Each 0.1 eV of error in the energy is about another, and r²SCAN+rVV10 mostly binds too strongly, so the true rate is probably higher, and may lie outside the range. A reaction may come first.", "150 °C": {"r²SCAN+rVV10": 8, "range_over_the_functionals": [7, 10]}, "300 °C": {"r²SCAN+rVV10": 10, "range_over_the_functionals": [9, 12]}}, "in_r²SCAN+rVV10": {"geometry": {"about": "A bond here is a distance within 0.4 Å of the sum of two covalent radii, or 0.3 Å with H.", "binding": "Its O is bonded to 1 Al of the surface.", "bonds_to_the_surface": {"adsorbate O (which had bonds to 1 N) to surface Al (which had bonds to 3 O)": {"ang": [2.04], "bond_index_ICOBI": [0.28]}}, "height_of_its_lowest_O_over_the_outermost_Al_and_O_ang": 2.32, "its_most_changed_bonds_free_and_adsorbed_ang": {"N–O": [[1.179, 1.202]], "N–N": [[1.126, 1.114]]}, "largest_move_in_the_slab_but_for_H_ang": {"Al": 0.21}, "shortest_distance_to_its_periodic_images_ang": 10.64}, "parts_of_the_energy_eV": {"straining_the_slab": 0.12, "straining_the_adsorbate": 0.03, "joining_the_two_in_those_shapes": -0.85}, "rVV10's_term_within_the_whole_eV": -0.16, "bader_charges_e": {"net_on_the_adsorbate's_atoms": -0.01, "at_its_closest_bonds_before_and_after": {"adsorbate O (which had bonds to 1 N)": [-0.36, -0.51], "surface Al (which had bonds to 3 O)": [2.55, 2.57]}}, "dipole_of_the_free_adsorbate_debye": 0.12, "shift_of_the_vacuum_level_on_adsorption_eV": -0.36, "vibrations": {"about": "Harmonic and unscaled. The slab is fixed but for atoms bonded to the adsorbate (unless 6.5 or more times as heavy as their partner), so some modes are partly the slab's. The zero-point change is with all of it fixed. The adsorbed list has only modes with over 12% of their kinetic energy on the adsorbate. Modes against the surface are rough, and those under 100 cm⁻¹ aren't listed.", "free_per_cm": [2343, 1338, 617, 616], "adsorbed_per_cm": [2382, 1274, 579, 567, 351, 242, 139, 103], "change_of_zero_point_energy_on_adsorption_eV": 0.03}, "other_relaxed_structures": [{"binding": "1 of its N is bonded to 1 Al of the surface.", "closest_bonds": ["adsorbate N (which had bonds to 1 N) to surface Al (which had bonds to 3 O), 2.10 Å"], "energy_from_the_same_zero_eV": -0.65}], "structure": {"about": "In Å, from the slab's nearest atom, with z along the outward normal.", "cell_ang": [[12.576, 0.0, 0.0], [-6.288, 10.891, 0.0], [0.0, 0.0, 24.0]], "adsorbate": ["N 0.21 2.60 2.59", "N 0.15 1.53 2.29", "O 0.08 0.36 2.01"], "nearest_atoms_of_the_slab": ["Al 0.00 0.00 0.00", "O -0.27 1.64 -0.37", "O 1.55 -0.58 -0.36", "O -1.29 -1.05 -0.35", "O 0.67 4.07 -0.34", "O 2.28 2.04 -0.33", "Al -0.90 4.68 -0.26", "O -2.91 0.97 -0.34", "O -2.19 3.59 -0.35", "Al 0.89 2.58 -1.50"]}}, "orbital_levels_from_the_vacuum_eV": {"about": "A thin slab's edges differ from a thick crystal's, and may be those of either face. An empty level within 1.2 eV of the vacuum is left out.", "r²SCAN+rVV10": {"clean_slab_over_the_whole_zone": {"highest_filled": -6.63, "lowest_empty": -1.29}, "free_adsorbate": {"highest_filled": -8.64, "lowest_empty": -1.22}, "with_the_adsorbate_on_the_mesh": {"highest_filled": -6.29, "lowest_empty": -2.4, "shares_of_those_on_the_adsorbate": [0.0, 0.95]}}, "HSE06": {"clean_slab_over_the_whole_zone": {"highest_filled": -7.37}, "free_adsorbate": {"highest_filled": -9.42}, "with_the_adsorbate_on_the_mesh": {"highest_filled": -7.0, "lowest_empty": -1.86, "shares_of_those_on_the_adsorbate": [0.0, 0.94]}}}, "runs_below": "They are those on the slab with its adsorbate, and any that ran out of memory. The references' had like inputs, and are left out with their warnings. The first steps were stopped after six on purpose, which the DFT code can call a failure.", "run_times": ["search for poses with the learned potential PET-MAD-S 1.6.0 and D3 (143 atoms): 1,044 s on 16 vCPUs (AMD EPYC).", "r²SCAN+rVV10 first steps from several poses in the DFT code, 3 runs (143 atoms): 129 to 325 s each on 8 vCPUs (AMD EPYC).", "r²SCAN+rVV10 relaxation, 4 runs (143 atoms): 82 to 146 s each on 8 vCPUs (AMD EPYC, Intel Xeon).", "r²SCAN+rVV10 forces at displaced structures, for vibrations, in the DFT code (143 atoms): 795 s on 8 vCPUs (AMD EPYC).", "r²SCAN+rVV10 single point, 3 runs (143 atoms): 138 to 343 s each on 8 vCPUs (AMD EPYC, Intel Xeon).", "rev-vdW-DF2 and RPBE single points (143 atoms): 43 s on 8 vCPUs (AMD EPYC).", "HSE06 single point (143 atoms): 13 s on one H200.", "ωB97M-V single point (143 atoms): 19 s on one H200."]}